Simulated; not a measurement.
{"what": "The passage of one Nb atom through monolayer 1H-WS₂ with two neighbouring empty S columns.", "series": ["Metals through monolayer 1H-WS₂ with two neighbouring empty S columns (the metal changes)", "Nb through openings in monolayer 1H-WS₂ (the opening changes)"], "method": "Plane-wave PAW DFT in our DFT code, with a smooth cutoff about 330 eV, Gaussian smearing of 0.01 eV, a dipole correction and a search for lower electronic states at each minimum and top. Structures, and every value that names no other method, are from r²SCAN+rVV10 on Γ alone, at its own lattice constant. The values of HSE06+rVV10, rev-vdW-DF2, RPBE are single points at those structures, and not their own minima or saddles. HSE06's rVV10 has our DFT code's own fitted damping. RPBE has no dispersion. Each value under energies includes the change that r²SCAN+rVV10 gave on a Γ-centred 3×3 k-mesh. The periodic cell is neutral, with one guest, and the sheet free-standing, with no substrate, metal film or field. Energies are static, with no zero-point or thermal terms, and with collinear spin and no spin–orbit coupling.", "search": "The learned potential PET-MAD-S 1.6 proposed the structures: it dropped the atom on up to ten spots of each face (or of one, where they're alike) and put it at 16 random places in the sheet, all within 3.0 Å of the defect's middle, and relaxed 14 ways through, of which 2 had their minima relaxed in DFT. The minima and tops given here were then relaxed in r²SCAN+rVV10, with every atom free and the cell fixed, the tops by a climbing elastic band. The atom was also dropped into the widest channel in r²SCAN+rVV10 itself. The path is the lowest over all those hops, which may be joined through copies by symmetry. Hops that looked far lower than the highest weren't climbed. No path was tried on which the atom stays behind in place of one of the sheet's, so a lower route may exist. The landings and the path were chosen on the coarser k-mesh. In choosing the deepest minimum, one more within 0.15 eV of the lowest was also compared on the finer one.", "lab_check": "The barriers are unchecked, as we found no measured one for a metal's passage through a known opening. Against related measurements, mostly on supported sheets or bulk crystals, r²SCAN+rVV10 missed two of our marks. Taking a top under the free atom's energy plus 0.3 eV as passable, it gave 4 of 5 reported outcomes (3 of them inferred with DFT's help), but not the only one that was blocked, Au at bilayer silica. For K on graphene it gave a binding 46% (0.46 eV) stronger, and a height just over 7% lower, than those on graphite, against marks of 25% and 7%. It met our marks on 6 bond lengths in graphene's holes (1.2% off on average; 4 are EXAFS fits of N-doped carbon powders) and on adatoms' sites and magnetism (5 of 6 right, but not Co's site).", "known_errors": "The search can miss a lower path or minimum. A second one, with other random starts and twice the effort, moved 5 of 58 random cases' barriers by over 0.1 eV: one down by 0.4 eV (53%), and four up by 8 to 14%. Another learned potential led DFT to a barrier over 0.1 eV lower in 2 of 27 (by 4 to 5%), and to such a deeper minimum in 1 of 28 (by 7% of its binding). Cells about twice as large moved 10 barriers by 0.05 eV on average (1.5% of their mean, but 45% of the smallest), and their binding energies by up to 7%, though the cases that depend most on the k-mesh weren't among them. In 4 cases VASP, on the same structures, differed by up to 0.02 eV in the barrier (at most 8%) and up to 0.13 eV in the binding energy (29% of that one).", "definitions": "A minimum counts if the guest has pulled none of the sheet's atoms from its place and lies within 3.8 Å of the defect's axis, or else only where no other was found. A landing is the lowest such one that an atom dropped from that side relaxed into, which can lie within the sheet, or at which the proposed paths stopped at over 2.1 Å from the middle on that side, if the way from there has the same top. A barrier is the path's top over that landing, so it leaves out the energy to get away again afterwards. The binding energy is the free atom's and the empty sheet's, less that of the deepest minimum that counts, which needn't lie on the path. A height is over the sheet's middle plane, as that lies about the atom. The solid metal is bcc Nb.", "empty_sheet": {"cell": "W27S50", "unstrained_lattice_constant_A": 3.17, "faces_are_alike": true, "widest_straight_channel_radius_to_the_nuclei_A": 1.65, "cell_moment_muB": {"r²SCAN+rVV10": 0.0, "HSE06+rVV10": 0.0, "rev-vdW-DF2": 0.0, "RPBE": 0.0}, "highest_filled_and_lowest_empty_level_from_the_upper_vacuum_eV": {"r²SCAN+rVV10": [-5.85, -5.03], "HSE06+rVV10": [-6.12, -4.89]}, "about": "This is the lowest form that was found from starts near the plain cut. One whose atoms have hopped to other sites could be lower.", "largest_move_as_the_opening_relaxed_A": 0.28}, "free_atom_moment_muB": {"r²SCAN+rVV10": 5.0, "HSE06+rVV10": 5.0, "rev-vdW-DF2": 5.0, "RPBE": 5.0}, "outcome": "In r²SCAN+rVV10 the opening holds the atom 3.8 eV more tightly than the perfect sheet does, so getting away costs more than passing.", "energies": {"barrier_from_above_eV": {"r²SCAN+rVV10": 2.69, "HSE06+rVV10": 2.71, "rev-vdW-DF2": 2.71, "RPBE": 2.83}, "binding_energy_eV": {"r²SCAN+rVV10": 5.84, "HSE06+rVV10": 6.11, "rev-vdW-DF2": 6.24, "RPBE": 5.12}, "top_over_the_free_atom_eV": {"r²SCAN+rVV10": -3.15, "HSE06+rVV10": -3.4, "rev-vdW-DF2": -3.53, "RPBE": -2.29}, "deepest_minimum_over_the_solid_metal_eV": {"r²SCAN+rVV10": 0.92}, "top_over_the_solid_metal_eV": {"r²SCAN+rVV10": 3.61}, "deepest_minimum_over_an_adatom_on_the_perfect_sheet_eV": {"r²SCAN+rVV10": -3.78, "HSE06+rVV10": -4.01, "rev-vdW-DF2": -3.82, "RPBE": -3.52}, "top_over_an_adatom_on_the_perfect_sheet_eV": {"r²SCAN+rVV10": -1.09, "HSE06+rVV10": -1.3, "rev-vdW-DF2": -1.11, "RPBE": -0.7}}, "agreement": {"barrier_from_above": "The 4 functionals span 0.14 eV (5% of r²SCAN+rVV10's value), and agree on the sign.", "binding_energy": "The 4 functionals span 1.12 eV (19% of r²SCAN+rVV10's value), and agree on the sign.", "top_over_the_free_atom": "The 4 functionals span 1.24 eV (39% of r²SCAN+rVV10's value), and agree on the sign."}, "rates": {"about": "log₁₀ of the passages a second of an atom at the upper landing, by Arrhenius's law with an assumed, and not calculated, attempt frequency of 10¹³ per second. It leaves out getting away on the far side, and the atom's leaving by easier ways.", "at_100_C": {"r²SCAN+rVV10": -23.3, "HSE06+rVV10": -23.6, "rev-vdW-DF2": -23.6, "RPBE": -25.2, "spread_in_decades": 1.9}, "at_400_C": {"r²SCAN+rVV10": -7.1, "HSE06+rVV10": -7.3, "rev-vdW-DF2": -7.3, "RPBE": -8.2, "spread_in_decades": 1.0}}, "landing_from_above": {"height_A": 1.74, "nearest_neighbours_A": {"W": [2.54, 2.58, 2.66], "S": [2.57, 2.84]}, "guest_hirshfeld_moment_muB": 0.02, "guest_bader_charge_e": 0.87, "largest_move_of_a_sheet_atom_A": 0.4, "cell_moment_muB": {"r²SCAN+rVV10": 1.0, "HSE06+rVV10": 1.0, "rev-vdW-DF2": 1.0, "RPBE": 1.0}, "highest_filled_and_lowest_empty_level_from_the_upper_vacuum_eV": {"r²SCAN+rVV10": [-4.94, -4.54], "HSE06+rVV10": [-5.2, -4.39]}}, "top_of_the_path": {"height_A": -0.38, "nearest_neighbours_A": {"W": [2.43, 2.56, 2.64, 2.87], "S": [2.46, 2.53, 2.69, 2.74]}, "guest_hirshfeld_moment_muB": 0.04, "guest_bader_charge_e": 1.06, "sheet_bonds_opened": ["W–W from 2.84 to 4.30 Å", "S–W from 2.51 to 3.91 Å"], "sheet_bonds_made": ["S–W from 3.65 to 2.58 Å", "S–W from 3.93 to 2.47 Å"], "largest_move_of_a_sheet_atom_A": 1.76, "cell_moment_muB": {"r²SCAN+rVV10": 1.0, "HSE06+rVV10": 1.0, "rev-vdW-DF2": 1.0, "RPBE": 1.0}, "highest_filled_and_lowest_empty_level_from_the_upper_vacuum_eV": {"r²SCAN+rVV10": [-5.52, -5.14], "HSE06+rVV10": [-5.81, -5.06]}, "energy_of_bending_the_sheet_alone_eV": 4.74}, "path": {"about": "From above to below, in r²SCAN+rVV10, without the finer mesh. Energies count from the landing from above, and the images' include the smearing's entropy.", "steps": [{"minimum_eV": 0.0, "height_A": 1.74, "nearest_neighbours_A": {"W": [2.54, 2.58, 2.66], "S": [2.57, 2.84]}}, {"hop": "not climbed, as it looked far lower than the highest"}, {"minimum_eV": 0.13, "height_A": 1.87, "nearest_neighbours_A": {"W": [2.28, 2.96, 2.97, 3.4, 3.4], "S": [2.44, 2.58]}}, {"hop": "not climbed, as it looked far lower than the highest"}, {"minimum_eV": 0.6, "height_A": 0.18, "nearest_neighbours_A": {"S": [2.44, 2.58, 2.69], "W": [2.46, 2.7, 2.97, 3.04, 3.16, 3.43]}}, {"hop": "climbed", "top_eV": 2.61, "images_height_A": [0.18, -0.05, -0.2, -0.38, -0.84, -1.42, -1.7, -1.81], "images_eV": [0.6, 0.96, 1.68, 2.61, 2.46, 2.1, 0.87, 0.38], "images_cell_moment_muB": [1.0, 1.0, 1.0, 1.0, 1.0, 1.0, 1.0, 1.0]}, {"minimum_eV": 0.38, "height_A": -1.81, "nearest_neighbours_A": {"S": [2.43, 2.46, 2.65], "W": [2.5, 2.59, 2.88, 3.41]}}, {"hop": "climbed", "top_eV": 0.42, "images_height_A": [-1.81, -1.8, -1.79, -1.78, -1.77, -1.76, -1.75, -1.74, -1.74], "images_eV": [0.38, 0.4, 0.42, 0.38, 0.32, 0.2, 0.09, 0.02, 0.0], "images_cell_moment_muB": [1.0, 1.0, 1.0, 1.0, 1.0, 1.0, 1.0, 1.0, 1.0]}, {"minimum_eV": 0.0, "height_A": -1.74, "nearest_neighbours_A": {"W": [2.54, 2.58, 2.66], "S": [2.57, 2.84]}}], "crosses_this_far_from_the_axis_A": 0.9, "higher_paths_tops_eV": [2.64]}, "structures": {"about": "Cartesian positions in Å, from r²SCAN+rVV10, of the guest and of 24 of the sheet's atoms about its way.", "cell": [[14.265, 8.236, 0.0], [-14.265, 8.236, 0.0], [0.0, 0.0, 17.0]], "empty": ["W 2.15 -0.56 0.00", "S 3.81 -1.35 1.55", "S 3.81 -1.35 -1.55", "S -3.83 1.38 1.56", "S -3.83 1.38 -1.56", "W -0.69 -0.40 0.00", "W -2.21 2.18 0.00", "S -2.34 4.01 1.55", "S -2.34 4.01 -1.55", "W 0.59 2.14 0.00", "S 2.17 1.25 1.56", "S 2.17 1.25 -1.56", "W -0.79 4.97 0.00", "S 0.74 3.97 1.55", "S 0.74 3.97 -1.55", "W 3.87 2.24 0.00", "W -2.27 -3.11 0.00", "S -0.72 -4.00 1.56", "S -0.72 -4.00 -1.56", "W 0.79 -3.00 0.00", "S -5.47 -1.34 1.55", "W -3.83 -0.41 0.00", "S -2.14 -1.23 1.59", "S -2.14 -1.23 -1.59"], "landing_from_above": ["Nb -0.95 0.97 1.71", "W 2.16 -0.53 0.01", "S 3.81 -1.36 1.57", "S 3.83 -1.35 -1.54", "S -3.76 1.36 1.61", "S -3.84 1.37 -1.56", "W -0.52 -0.73 -0.14", "W -2.26 2.34 -0.05", "S -2.36 4.11 1.53", "S -2.34 4.15 -1.63", "W 0.60 2.24 -0.04", "S 2.10 1.24 1.61", "S 2.19 1.27 -1.55", "W -0.80 5.04 -0.03", "S 0.73 4.04 1.54", "S 0.73 4.08 -1.60", "W 3.85 2.24 0.03", "W -2.31 -3.18 -0.04", "S -0.73 -4.07 1.54", "S -0.73 -4.08 -1.59", "W 0.77 -3.09 -0.02", "S -5.44 -1.35 1.57", "W -3.81 -0.44 0.01", "S -2.10 -1.33 1.57", "S -2.24 -1.32 -1.65"], "top_of_the_path": ["Nb -1.32 0.59 -0.62", "W 2.12 -0.84 -0.06", "S 3.78 -1.39 1.60", "S 3.82 -1.38 -1.53", "S -3.79 1.37 1.52", "S -3.67 1.45 -1.59", "W -0.19 -1.65 -1.13", "W -2.33 2.68 0.09", "S -2.36 4.34 1.74", "S -2.38 4.35 -1.54", "W 0.46 2.45 -0.02", "S 2.03 1.20 1.31", "S 0.92 0.58 -1.81", "W -0.80 5.16 0.07", "S 0.71 4.10 1.65", "S 0.73 4.16 -1.55", "W 3.86 2.28 0.12", "W -2.37 -3.21 -0.20", "S -0.75 -4.02 1.50", "S -0.64 -4.01 -1.69", "W 1.08 -3.36 0.07", "S -5.42 -1.35 1.54", "W -3.93 -0.48 -0.12", "S -1.87 -1.16 1.02", "S -2.53 -1.46 -1.96"]}, "run_times": ["relaxation with r²SCAN+rVV10 in our DFT code (3 atoms): 5 s on 8 vCPUs (AMD EPYC).", "starting structures, relaxed by the learned potential PET-MAD-S 1.6 (77 atoms): 58 s on 4 vCPUs (AMD EPYC).", "r²SCAN+rVV10 relaxations in our DFT code, with searches for lower electronic states, 27 runs (77 to 78 atoms): 67 to 1,628 s each on 16 vCPUs (AMD EPYC, Intel Xeon).", "a search for resting places and paths, by the learned potential PET-MAD-S 1.6 (78 atoms): 1,711 s on 8 vCPUs (AMD EPYC).", "r²SCAN+rVV10 climbing elastic band in our DFT code, with a search for lower electronic states at its top, 3 runs (78 atoms): 802 to 1,479 s each on 16 vCPUs (Intel Xeon).", "single points in our DFT code, with searches for lower electronic states, by r²SCAN+rVV10, rev-vdW-DF2, RPBE, 5 runs (1 to 78 atoms): 87 to 1,009 s each on 16 vCPUs (AMD EPYC, AMD EPYC 9755, Intel Xeon).", "HSE06+rVV10 single point in our DFT code, started from r²SCAN+rVV10's, with searches for lower electronic states, 2 runs (78 atoms): 25 to 26 s each on one H100.", "single points in our DFT code, with searches for lower electronic states, by r²SCAN+rVV10 (77 atoms): 345 s on 16 vCPUs (Intel Xeon).", "HSE06+rVV10 single point in our DFT code, started from r²SCAN+rVV10's, with searches for lower electronic states, 2 runs (1 to 77 atoms): 16 to 27 s each on one H200.", "r²SCAN+rVV10 relaxation of the solid metal in our DFT code (1 atoms): 13 s on 8 vCPUs (AMD EPYC)."]}